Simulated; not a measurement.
{"formula": "Ru2SeS3", "space_group": "P2_1", "property": "Bader charges", "method": {"name": "r²SCAN, with Bader's analysis of the density", "program": "our DFT code", "known_error": "In our tests on over 100 crystals, our DFT code's and VASP's mean charges of an element differed by 0.01 e in the median, and by about 0.3 e at most, in perchlorates, where our DFT code's match a calculation with all the electrons."}, "notes": ["Sites are numbered by element in the order of the structure's list, and are given only where an element's atoms differ by 0.05 e or more.", "A Bader charge is not an oxidation state: in a salt it's usually smaller, and in an alloy it also counts how the atoms share the space.", "Our own script averages the atoms' charges, and gives any maximum of the density on a bond between two like atoms of a non-metal or metalloid to those atoms."], "structure": {"cell": {"a": 5.72, "b": 5.721, "c": 5.724, "beta": 90.69}, "sites": [["Ru", "2a", -0.0001, 0, 0.2594], ["Ru", "2a", 0.4925, 0.5082, 0.2515], ["Se", "2a", 0.1172, 0.8889, 0.8667], ["S", "2a", 0.1155, 0.6205, 0.3681], ["S", "2a", 0.3869, 0.1188, 0.3642], ["S", "2a", 0.3878, 0.3928, 0.8591]], "relaxed_in": "r²SCAN", "starting_structure": "a calculated one from the Materials Project"}, "values": {"mean_charges_e": {"Ru": 0.6, "Se": -0.08, "S": -0.38}, "charges_of_unlike_sites_e": {"Ru1": 0.58, "Ru2": 0.63, "S1": -0.42, "S2": -0.34, "S3": -0.36}, "mean_basin_volumes_Å3": {"Ru": 14.1, "Se": 17.3, "S": 16.0}}, "ground_state": {"method": "r²SCAN", "program": "our DFT code", "energy_above_hull_meV_per_atom": 25, "magnetic_order": "none"}, "notes_on_the_results": {"notes": ["The remaining notes are on the crystal's structure and ground state.", "At its size, the gap in r²SCAN is typically 20 to 40% too narrow, by our tests, and can be under half the real one."]}, "run_times": {"this_property": ["Our DFT code, r²SCAN single point with Bader charges (12 atoms, 200 k-points): 83 s on 4 vCPUs (Intel Xeon)."]}}